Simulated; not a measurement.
{"series": "Core levels after adsorption of EtSH on monoclinic ZrO₂(-111)", "what_changes": "how the surface is ended", "about": "These values are gathered from the members' own records, and the series may have further members that aren't given here. A pair of members is compared in the methods that have both. The methods disagree on it if two put it in opposite orders, each by more than any stated margin, and it's otherwise too close to tell if one is within that margin. Signs are counted likewise. A percentage is null where the mean size is within the margin. Agreement between methods doesn't show that they're right.", "quantities": [{"quantity": "S 2p3/2 binding energy from the clean face's vacuum level, in eV", "methods_and_checks": ["Plane-wave PAW DFT in VASP 6.6.1, as the difference of total energies with and without a core hole, corrected on a surface for the hole's periodic images. Each functional takes the same structure, which r²SCAN+rVV10 in our DFT code relaxed, mostly from a learned potential's proposal. Each element's binding energies are tied to one measured line, so the functionals' agreement on their size shows little, and it's their changes between members that test them. The runs have a frozen core, and on our test molecules r²SCAN's 2p shifts of Al, Si, P and S were on average 6 to 7% larger than all-electron PySCF's, by up to 0.6 eV, and some metals' were off by as large a share or more. A small shift whose initial- and final-state parts nearly cancel can be off by a larger one. A member with unlike atoms of an element gives the sort that its note names. Unless the quantity names an element, that atom can be of another element from one member to the next, as the one that binds comes first. Outside metals each face has its own zero, its vacuum level, so a change of binding energy between faces includes that of their potentials, and spectra wouldn't show it as it stands. Members can differ in their site and coverage, and their own records have the known errors."], "members": [{"member": "bare monoclinic ZrO₂(-111)", "note": "2p3/2 of S in EtSH, bonded to H and C, and to Zr of the surface; its sort is unchecked against measurements", "r²SCAN": 168.3, "HSE06": 168.37, "PBEsol": 168.31}, {"member": "hydroxylated monoclinic ZrO₂(-111), with 4.5 bridging OH per nm²", "note": "2p3/2 of S in EtSH, bonded to H and C, and to Zr of the surface; its sort is unchecked against measurements", "r²SCAN": 168.15, "HSE06": 168.22, "PBEsol": 168.14}], "agreement": {"margin": 0.1, "all methods": {"on_each_member's_sign": {"agree": 2, "disagree": 0}, "on_each_pair's_order": {"agree": 1, "disagree": 0}}, "HSE06 against r²SCAN": {"on_each_member's_sign": {"agree": 2, "disagree": 0}, "on_each_pair's_order": {"agree": 1, "disagree": 0}, "mean_difference": 0.07, "mean_absolute_difference_as_percent_of_the_mean_size": 0.0, "mean_absolute_difference_in_changes_between_members_as_percent_of_their_mean_size": 0.0}, "PBEsol against r²SCAN": {"on_each_member's_sign": {"agree": 2, "disagree": 0}, "on_each_pair's_order": {"agree": 1, "disagree": 0}, "mean_difference": 0.0, "mean_absolute_difference_as_percent_of_the_mean_size": 0.0, "mean_absolute_difference_in_changes_between_members_as_percent_of_their_mean_size": 13.3}}}, {"quantity": "shift from free EtSH's S bonded to H and C, in eV", "methods_and_checks": ["Plane-wave PAW DFT in VASP 6.6.1, as the difference of total energies with and without a core hole, corrected on a surface for the hole's periodic images. Each functional takes the same structure, which r²SCAN+rVV10 in our DFT code relaxed, mostly from a learned potential's proposal. Each element's binding energies are tied to one measured line, so the functionals' agreement on their size shows little, and it's their changes between members that test them. The runs have a frozen core, and on our test molecules r²SCAN's 2p shifts of Al, Si, P and S were on average 6 to 7% larger than all-electron PySCF's, by up to 0.6 eV, and some metals' were off by as large a share or more. A small shift whose initial- and final-state parts nearly cancel can be off by a larger one. A member with unlike atoms of an element gives the sort that its note names. Unless the quantity names an element, that atom can be of another element from one member to the next, as the one that binds comes first. Outside metals each face has its own zero, its vacuum level, so a change of binding energy between faces includes that of their potentials, and spectra wouldn't show it as it stands. Members can differ in their site and coverage, and their own records have the known errors."], "members": [{"member": "bare monoclinic ZrO₂(-111)", "note": "2p3/2 of S in EtSH, bonded to H and C, and to Zr of the surface; counted from free EtSH's S bonded to H and C; its sort is unchecked against measurements", "r²SCAN": -0.87, "HSE06": -0.82, "PBEsol": -0.9}, {"member": "hydroxylated monoclinic ZrO₂(-111), with 4.5 bridging OH per nm²", "note": "2p3/2 of S in EtSH, bonded to H and C, and to Zr of the surface; counted from free EtSH's S bonded to H and C; its sort is unchecked against measurements", "r²SCAN": -1.02, "HSE06": -0.97, "PBEsol": -1.07}], "agreement": {"margin": 0.1, "all methods": {"on_each_member's_sign": {"agree": 2, "disagree": 0}, "on_each_pair's_order": {"agree": 1, "disagree": 0}}, "HSE06 against r²SCAN": {"on_each_member's_sign": {"agree": 2, "disagree": 0}, "on_each_pair's_order": {"agree": 1, "disagree": 0}, "mean_difference": 0.05, "mean_absolute_difference_as_percent_of_the_mean_size": 5.3, "mean_absolute_difference_in_changes_between_members_as_percent_of_their_mean_size": 0.0}, "PBEsol against r²SCAN": {"on_each_member's_sign": {"agree": 2, "disagree": 0}, "on_each_pair's_order": {"agree": 1, "disagree": 0}, "mean_difference": -0.04, "mean_absolute_difference_as_percent_of_the_mean_size": 4.2, "mean_absolute_difference_in_changes_between_members_as_percent_of_their_mean_size": 13.3}}}, {"quantity": "C 1s binding energy from the clean face's vacuum level, in eV", "methods_and_checks": ["Plane-wave PAW DFT in VASP 6.6.1, as the difference of total energies with and without a core hole, corrected on a surface for the hole's periodic images. Each functional takes the same structure, which r²SCAN+rVV10 in our DFT code relaxed, mostly from a learned potential's proposal. Each element's binding energies are tied to one measured line, so the functionals' agreement on their size shows little, and it's their changes between members that test them. The runs have a frozen core, and on our test molecules r²SCAN's 2p shifts of Al, Si, P and S were on average 6 to 7% larger than all-electron PySCF's, by up to 0.6 eV, and some metals' were off by as large a share or more. A small shift whose initial- and final-state parts nearly cancel can be off by a larger one. A member with unlike atoms of an element gives the sort that its note names. Unless the quantity names an element, that atom can be of another element from one member to the next, as the one that binds comes first. Outside metals each face has its own zero, its vacuum level, so a change of binding energy between faces includes that of their potentials, and spectra wouldn't show it as it stands. Members can differ in their site and coverage, and their own records have the known errors."], "members": [{"member": "bare monoclinic ZrO₂(-111)", "note": "1s of C in EtSH, bonded to 2 H, C and S; its sort is unchecked against measurements", "r²SCAN": 290.87, "HSE06": 290.93, "PBEsol": 290.83}, {"member": "hydroxylated monoclinic ZrO₂(-111), with 4.5 bridging OH per nm²", "note": "1s of C in EtSH, bonded to 2 H, C and S; its sort is unchecked against measurements", "r²SCAN": 290.41, "HSE06": 290.47, "PBEsol": 290.38}], "agreement": {"margin": 0.1, "all methods": {"on_each_member's_sign": {"agree": 2, "disagree": 0}, "on_each_pair's_order": {"agree": 1, "disagree": 0}}, "HSE06 against r²SCAN": {"on_each_member's_sign": {"agree": 2, "disagree": 0}, "on_each_pair's_order": {"agree": 1, "disagree": 0}, "mean_difference": 0.06, "mean_absolute_difference_as_percent_of_the_mean_size": 0.0, "mean_absolute_difference_in_changes_between_members_as_percent_of_their_mean_size": 0.0}, "PBEsol against r²SCAN": {"on_each_member's_sign": {"agree": 2, "disagree": 0}, "on_each_pair's_order": {"agree": 1, "disagree": 0}, "mean_difference": -0.035, "mean_absolute_difference_as_percent_of_the_mean_size": 0.0, "mean_absolute_difference_in_changes_between_members_as_percent_of_their_mean_size": 2.2}}}, {"quantity": "shift from free EtSH's C bonded to 2 H, C and S, in eV", "methods_and_checks": ["Plane-wave PAW DFT in VASP 6.6.1, as the difference of total energies with and without a core hole, corrected on a surface for the hole's periodic images. Each functional takes the same structure, which r²SCAN+rVV10 in our DFT code relaxed, mostly from a learned potential's proposal. Each element's binding energies are tied to one measured line, so the functionals' agreement on their size shows little, and it's their changes between members that test them. The runs have a frozen core, and on our test molecules r²SCAN's 2p shifts of Al, Si, P and S were on average 6 to 7% larger than all-electron PySCF's, by up to 0.6 eV, and some metals' were off by as large a share or more. A small shift whose initial- and final-state parts nearly cancel can be off by a larger one. A member with unlike atoms of an element gives the sort that its note names. Unless the quantity names an element, that atom can be of another element from one member to the next, as the one that binds comes first. Outside metals each face has its own zero, its vacuum level, so a change of binding energy between faces includes that of their potentials, and spectra wouldn't show it as it stands. Members can differ in their site and coverage, and their own records have the known errors."], "members": [{"member": "bare monoclinic ZrO₂(-111)", "note": "1s of C in EtSH, bonded to 2 H, C and S; counted from free EtSH's C bonded to 2 H, C and S; its sort is unchecked against measurements", "r²SCAN": -0.67, "HSE06": -0.62, "PBEsol": -0.75}, {"member": "hydroxylated monoclinic ZrO₂(-111), with 4.5 bridging OH per nm²", "note": "1s of C in EtSH, bonded to 2 H, C and S; counted from free EtSH's C bonded to 2 H, C and S; its sort is unchecked against measurements", "r²SCAN": -1.13, "HSE06": -1.08, "PBEsol": -1.2}], "agreement": {"margin": 0.1, "all methods": {"on_each_member's_sign": {"agree": 2, "disagree": 0}, "on_each_pair's_order": {"agree": 1, "disagree": 0}}, "HSE06 against r²SCAN": {"on_each_member's_sign": {"agree": 2, "disagree": 0}, "on_each_pair's_order": {"agree": 1, "disagree": 0}, "mean_difference": 0.05, "mean_absolute_difference_as_percent_of_the_mean_size": 5.6, "mean_absolute_difference_in_changes_between_members_as_percent_of_their_mean_size": 0.0}, "PBEsol against r²SCAN": {"on_each_member's_sign": {"agree": 2, "disagree": 0}, "on_each_pair's_order": {"agree": 1, "disagree": 0}, "mean_difference": -0.075, "mean_absolute_difference_as_percent_of_the_mean_size": 8.3, "mean_absolute_difference_in_changes_between_members_as_percent_of_their_mean_size": 2.2}}}, {"quantity": "shift from free EtSH's C bonded to 3 H and C, in eV", "methods_and_checks": ["Plane-wave PAW DFT in VASP 6.6.1, as the difference of total energies with and without a core hole, corrected on a surface for the hole's periodic images. Each functional takes the same structure, which r²SCAN+rVV10 in our DFT code relaxed, mostly from a learned potential's proposal. Each element's binding energies are tied to one measured line, so the functionals' agreement on their size shows little, and it's their changes between members that test them. The runs have a frozen core, and on our test molecules r²SCAN's 2p shifts of Al, Si, P and S were on average 6 to 7% larger than all-electron PySCF's, by up to 0.6 eV, and some metals' were off by as large a share or more. A small shift whose initial- and final-state parts nearly cancel can be off by a larger one. A member with unlike atoms of an element gives the sort that its note names. Unless the quantity names an element, that atom can be of another element from one member to the next, as the one that binds comes first. Outside metals each face has its own zero, its vacuum level, so a change of binding energy between faces includes that of their potentials, and spectra wouldn't show it as it stands. Members can differ in their site and coverage, and their own records have the known errors."], "members": [{"member": "bare monoclinic ZrO₂(-111)", "note": "1s of C in EtSH, bonded to 3 H and C; counted from free EtSH's C bonded to 3 H and C; its sort is unchecked against measurements", "r²SCAN": -0.74, "HSE06": -0.73, "PBEsol": -0.8}, {"member": "hydroxylated monoclinic ZrO₂(-111), with 4.5 bridging OH per nm²", "note": "1s of C in EtSH, bonded to 3 H and C; counted from free EtSH's C bonded to 3 H and C; its sort is unchecked against measurements", "r²SCAN": -0.83, "HSE06": -0.8, "PBEsol": -0.88}], "agreement": {"margin": 0.1, "all methods": {"on_each_member's_sign": {"agree": 2, "disagree": 0}, "on_each_pair's_order": {"agree": 0, "disagree": 0, "too_close_to_tell": 1}}, "HSE06 against r²SCAN": {"on_each_member's_sign": {"agree": 2, "disagree": 0}, "on_each_pair's_order": {"agree": 0, "disagree": 0, "too_close_to_tell": 1}, "mean_difference": 0.02, "mean_absolute_difference_as_percent_of_the_mean_size": 2.5, "mean_absolute_difference_in_changes_between_members_as_percent_of_their_mean_size": null}, "PBEsol against r²SCAN": {"on_each_member's_sign": {"agree": 2, "disagree": 0}, "on_each_pair's_order": {"agree": 0, "disagree": 0, "too_close_to_tell": 1}, "mean_difference": -0.055, "mean_absolute_difference_as_percent_of_the_mean_size": 7.0, "mean_absolute_difference_in_changes_between_members_as_percent_of_their_mean_size": null}}}, {"quantity": "shift from the substrate's own line, of a surface atom that the species has changed, in eV", "methods_and_checks": ["Plane-wave PAW DFT in VASP 6.6.1, as the difference of total energies with and without a core hole, corrected on a surface for the hole's periodic images. Each functional takes the same structure, which r²SCAN+rVV10 in our DFT code relaxed, mostly from a learned potential's proposal. Each element's binding energies are tied to one measured line, so the functionals' agreement on their size shows little, and it's their changes between members that test them. The runs have a frozen core, and on our test molecules r²SCAN's 2p shifts of Al, Si, P and S were on average 6 to 7% larger than all-electron PySCF's, by up to 0.6 eV, and some metals' were off by as large a share or more. A small shift whose initial- and final-state parts nearly cancel can be off by a larger one. A member with unlike atoms of an element gives the sort that its note names. Unless the quantity names an element, that atom can be of another element from one member to the next, as the one that binds comes first. Outside metals each face has its own zero, its vacuum level, so a change of binding energy between faces includes that of their potentials, and spectra wouldn't show it as it stands. Members can differ in their site and coverage, and their own records have the known errors."], "members": [{"member": "bare monoclinic ZrO₂(-111)", "note": "3d5/2 of surface Zr bonded to 6 O, and to S of the species; its sort is unchecked against measurements", "r²SCAN": 0.09, "HSE06": 0.1, "PBEsol": 0.07}, {"member": "hydroxylated monoclinic ZrO₂(-111), with 4.5 bridging OH per nm²", "note": "3d5/2 of surface Zr bonded to 6 O, and to S of the species; its sort is unchecked against measurements", "r²SCAN": -0.26, "HSE06": -0.27, "PBEsol": -0.25}], "agreement": {"margin": 0.1, "all methods": {"on_each_member's_sign": {"agree": 1, "disagree": 0, "too_close_to_tell": 1}, "on_each_pair's_order": {"agree": 1, "disagree": 0}}, "HSE06 against r²SCAN": {"on_each_member's_sign": {"agree": 1, "disagree": 0, "too_close_to_tell": 1}, "on_each_pair's_order": {"agree": 1, "disagree": 0}, "mean_difference": 0.0, "mean_absolute_difference_as_percent_of_the_mean_size": 5.7, "mean_absolute_difference_in_changes_between_members_as_percent_of_their_mean_size": 5.7}, "PBEsol against r²SCAN": {"on_each_member's_sign": {"agree": 1, "disagree": 0, "too_close_to_tell": 1}, "on_each_pair's_order": {"agree": 1, "disagree": 0}, "mean_difference": -0.005, "mean_absolute_difference_as_percent_of_the_mean_size": 8.6, "mean_absolute_difference_in_changes_between_members_as_percent_of_their_mean_size": 8.6}}}]}